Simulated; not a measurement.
{"formula": "Ag4SiO4", "space_group": "P4_2/n", "property": "orbital make-up of the electronic states", "method": {"name": "r²SCAN, with Löwdin's projections of the states", "program": "our DFT code", "known_error": "In our tests on 61 crystals, our DFT code and VASP agreed within 0.05 eV on a centre and 1 point on a share nine times in ten, but another choice of orbitals often changes a share by 10 to 60% of itself, and typically moves a centre by 0.1 eV, or by 0.3 for an early metal's d and 0.7 for a metal's p."}, "notes": ["Our DFT code projects the states on free atoms' orbitals, made orthogonal by Löwdin's method, and our own script averages over energy, so counts and shares are approximate.", "A shell's centre is the mean energy of the middle 80% of its filled states, over all its element's atoms, and its marks are the means around their 10% and 90% points. Its count includes its share of the bonds, so a formally empty shell has one too.", "What a shell has below the lowest energy that is counted, as in the 2s bands of N, O and F, is left out, so its count can be short.", "Energies are from the valence-band top, and states are counted down to −12 eV. A shell may have gaps between its marks, so its centre is a mean and needn't be a level. Weight in a distant band can pull a mark far out, and the centre too.", "The shares of the highest filled and the lowest empty state are means over any states that are degenerate with them. Those within 0.3 eV can differ, since a flatter band nearby can outweigh that state.", "The remaining notes are on the crystal's structure and ground state.", "r²SCAN puts Cu's and Ag's filled d levels too high, so such a compound's gap is typically 0.8 to 1.5 eV too narrow, and can close."], "caution": "Some of these results are doubtful; see the notes after them.", "structure": {"origin_choice": 2, "cell": {"a": 7.413, "c": 4.761}, "sites": [["Ag", "8g", 0.0733, 0.6389, 0.2081], ["Si", "2a", 0.25, 0.25, 0.25], ["O", "8g", 0.0793, 0.1872, 0.0549]], "relaxed_in": "r²SCAN", "starting_structure": "a measured one from the Crystallography Open Database"}, "values": {"filled_shells": {"Ag 4d": {"electrons_per_atom": 9.8, "centre_eV": -2.98, "lower_mark_eV": -4.7, "upper_mark_eV": -1.4}, "Si 3p": {"electrons_per_atom": 0.9, "centre_eV": -5.43, "lower_mark_eV": -6.6, "upper_mark_eV": -1.9}, "O 2p": {"electrons_per_atom": 5.1, "centre_eV": -4.11, "lower_mark_eV": -6.7, "upper_mark_eV": -1.1}}, "shares_within_0.3_eV_of_the_valence_band_top_percent": {"Ag 4d": 48, "O 2p": 44, "the rest": 7}, "shares_within_0.3_eV_of_the_conduction_band_bottom_percent": {"Ag 4d": 29, "O 2p": 19, "the rest": 52}, "shares_of_the_highest_filled_state_percent": {"O 2p": 48, "Ag 4d": 47, "the rest": 5}, "shares_of_the_lowest_empty_state_percent": {"Ag 4d": 32, "O 2p": 18, "the rest": 50}}, "ground_state": {"method": "r²SCAN", "program": "our DFT code", "energy_above_hull_meV_per_atom": 0, "magnetic_order": "none"}, "notes_on_the_results": {"notes": ["The rest of the states lies in shells that aren't named, such as most elements' outer s, or in no orbital, as between the atoms. At the conduction-band bottom it is so large that the named shells are a poor description. Most metals' empty p shells aren't projected on, so their neighbours' counts and shares take in part of that weight."]}, "run_times": {"this_property": ["Our DFT code, r²SCAN single point with density of states (18 atoms, 96 k-points, 768-point k-mesh for the density of states): 17 s on 16 vCPUs (AMD EPYC)."]}}